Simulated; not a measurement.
{"formula": "Ta2Co3Ni3", "space_group": "Pmmm", "property": "relaxed structure and formation energy", "method": {"name": "r²SCAN", "program": "dft", "known_error": "On magnetic metals in our tests, it missed measured formation enthalpies by 0.08 eV per atom and volumes by 2% on average. Its competing phases and elements may have used any of our builds. Put on one zero, their energies agreed within 0.13 meV per atom in nine of ten, but about one magnetic run in fifty ended in another state."}, "notes": ["A learned potential took the relaxation's first steps, and DFT finished it. No distortion of lower symmetry was looked for, except any that an order of spins or orbitals brings, so the crystal may be unstable against one.", "The values with spin–orbit coupling rest on a further run, with no atom moved and the spins started along c. All the others leave it out.", "The hull is built from a list of measured and predicted phases of these elements, in the same method. Most of those were relaxed by a learned potential and then loosely by DFT, which in a few left the potential's cell as it was.", "In our tests the cohesive energies of 22 transition metals missed by 0.4 eV per atom on average, and a compound carries its elements' errors in proportion.", "The states at the Fermi level are averaged over about 0.1 eV.", "A label such as Co1 counts that element's sites, in the structure's order.", "The formation energy is relative to bcc Ta, ferromagnetic fcc Co (lower in r²SCAN than its usual form) and ferromagnetic fcc Ni.", "Our list of phases has no other structure of this formula, so none was compared.", "r²SCAN puts the magnetic metals Cr, Fe and Co too low in energy beside many of their compounds, so one that has been made can seem unstable, most of all where that element is among its competing phases. In our tests, the formation energies of CoSb, Co₂P, Zr₂Co, HfCo₂, FeGe, FeSi and Cr₃Si lay about 0.1 to 0.2 eV per atom above measured ones, but those of Pt's alloys with Cr or Fe (CrPt₃, FePt, FePt₃ and Fe₃Pt) lay about as far below."], "caution": "Some of these results are doubtful; see the notes after them.", "values": {"formation_energy_eV_per_atom": -0.195, "energy_above_hull_meV_per_atom": 35, "cohesive_energy_eV_per_atom": 5.7, "band_gap_eV": 0.0, "states_at_fermi_level_per_eV_per_atom": 0.53, "unenhanced_sommerfeld_coefficient_mJ_per_K2_per_mol_of_atoms": 1.24, "density_g_per_cm3": 12.53, "volume_Å3_per_atom": 11.84, "magnetic_order": "ferromagnetic", "kind_of_order_is_decided_in_this_method": true, "net_moment_μB_per_formula_unit": 0.77, "formation_energy_with_spin_orbit_eV_per_atom": -0.202, "band_gap_with_spin_orbit_eV": 0.0, "states_at_fermi_level_with_spin_orbit_per_eV_per_atom": 0.53, "dimensions_of_bonding": 3, "is_polar": false, "nearest_neighbours_Å": {"Ta–Co": 2.52, "Co–Ni": 2.53, "Ni–Ni": 2.54}, "neighbours": {"Ta": "6 Co (2 at 2.52, 2 at 2.54 and 2 at 2.55 Å) and 6 Ni (2 at 2.57 and 4 at 2.59 Å) [cuboctahedron]", "Co1": "4 Ta at 2.52 Å, 4 Ni at 2.56 Å and 4 Co at 2.59 Å [cuboctahedron]", "Co2": "4 Ta at 2.55 Å and 8 Ni (4 at 2.56 and 4 at 2.59 Å) [cuboctahedron]", "Co3": "4 Ni at 2.53 Å, 4 Ta at 2.54 Å and 4 Co at 2.59 Å [cuboctahedron]", "Ni1": "4 Ni at 2.54 Å, 4 Ta at 2.57 Å and 4 Co at 2.59 Å [cuboctahedron]", "Ni2": "6 Co (2 at 2.53 and 4 at 2.56 Å), 2 Ni at 2.54 Å and 4 Ta at 2.59 Å [cuboctahedron]"}, "shortest_distances_of_other_pairs_Å": {"Ta–Ta": 3.49}, "lowest_mixture_of_other_formulas": [{"formula": "TaCo2Ni", "space_group": "Cmcm", "share_of_atoms": 0.75, "formation_energy_eV_per_atom": -0.194, "structure_is_from": "our own calculations"}, {"formula": "TaNi3", "space_group": "I4/mmm", "share_of_atoms": 0.25, "formation_energy_eV_per_atom": -0.341, "structure_is_from": "the Materials Project"}], "energy_above_that_mixture_meV_per_atom": 35}, "structure": {"cell": {"a": 3.624, "b": 3.688, "c": 7.086}, "sites": [["Ta", "2q", 0, 0, 0.2464], ["Co", "1b", 0.5, 0, 0], ["Co", "1d", 0.5, 0, 0.5], ["Co", "1e", 0, 0.5, 0], ["Ni", "1g", 0, 0.5, 0.5], ["Ni", "2t", 0.5, 0.5, 0.2497]], "relaxed_in": "r²SCAN", "before_relaxation": {"source": "a calculated one from the Alexandria database", "space_group": "Pmmm", "cell": {"a": 3.659, "b": 3.723, "c": 7.159}, "sites": [["Ta", "2q", 0, 0, 0.2458], ["Co", "1b", 0.5, 0, 0], ["Co", "1d", 0.5, 0, 0.5], ["Co", "1e", 0, 0.5, 0], ["Ni", "1g", 0, 0.5, 0.5], ["Ni", "2t", 0.5, 0.5, 0.2495]]}}, "notes_on_the_results": {"notes": ["The relaxed crystal is itself among the listed phases, one from Alexandria.", "DFT often gives a metal weak moments that the real one lacks, so this one's may not be real."]}, "run_times": {"relaxation_and_ground_state": ["The learned potential PET-OMat, first guess at the structure, which DFT may not use (8 atoms): 10 s on 4 vCPUs (AMD EPYC).", "r²SCAN single point, 9 runs (8 atoms): from 11 s (448 k-points, light settings) to 28 s (448 k-points, spin-polarised, light settings) on 4 vCPUs (AMD EPYC), summing to 3.0 min.", "r²SCAN single point, 12 runs (spin-polarised): from 15 s (8 atoms, 900 k-points) to 64 s (16 atoms, 224 k-points, light settings) on 16 vCPUs (AMD EPYC), summing to 7.4 min.", "r²SCAN relaxation, 2 runs (spin-polarised): 15 s (8 atoms, 392 k-points, 6 steps) and 55 s (16 atoms, 448 k-points, 4 steps) on 16 vCPUs (AMD EPYC).", "r²SCAN single point, 2 runs (16 atoms, 224 k-points, spin-polarised, light settings): 99 s to 1.9 min each on 16 vCPUs (AMD EPYC).", "r²SCAN single point with band energies (8 atoms, 896 k-points, bands at 390 k-points, spin-polarised): 21 s on 16 vCPUs (AMD EPYC).", "r²SCAN single point with density of states (8 atoms, 216 k-points, 1,728-point k-mesh for the density of states, spin-polarised): 21 s on 16 vCPUs (AMD EPYC).", "r²SCAN+SOC single point with density of states (8 atoms, 216 k-points, 1,728-point k-mesh for the density of states): 36 s on 16 vCPUs (AMD EPYC).", "Together these used 3.8 vCPU-hours."]}}